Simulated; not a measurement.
{"formula": "Nb3Mn", "space_group": "Cmcm", "property": "electric field gradients and quadrupole couplings", "method": {"name": "r²SCAN", "program": "dft", "known_error": "In our tests on 74 crystals, none a known magnet or with a U, 83 quadrupole couplings lay typically 10% from the measured ones, but small ones can be far off, and in four salts with nearly degenerate d orbitals Fe's Mössbauer splittings were mostly 1.6 to 3 times too large."}, "notes": ["The gradients are for atoms at rest. Vzz is the tensor's principal value of largest size. A coupling is the size of eQVzz/h, for the isotope's tabulated quadrupole moment Q (Stone, IAEA, INDC(NDS)-0833, 2021). A site's number counts its element's sites in the structure's order.", "The gradients are those of the magnetic state, whose order, uneven filling of the orbitals or slight distortion can give a site a gradient or an asymmetry that the structure's symmetry forbids. Where it makes a site's atoms differ, the largest is given. An NQR line leaves out the hyperfine field of that order, which would split it.", "The remaining notes are on the crystal's structure and ground state.", "r²SCAN can give a metal moments that are too large, or that the real one lacks, and can choose the wrong order."], "caution": "Some of these results are doubtful; see the notes after them.", "structure": {"cell": {"a": 6.419, "b": 9.23, "c": 4.536}, "sites": [["Nb", "4c", 0, 0.1289, 0.25], ["Nb", "8g", 0.2498, 0.8757, 0.25], ["Mn", "4c", 0, 0.6224, 0.25]], "relaxed_in": "r²SCAN", "starting_structure": "a guess, made by putting other elements into a known structure and scaling its cell"}, "values": {"sites": {"Nb1": {"Vzz_1e21_V_per_m2": 1.33, "asymmetry": 0.04, "Vzz_axis": "along a", "isotope": "93Nb", "quadrupole_coupling_size_MHz": 10.3, "highest_NQR_line_MHz": 1.72}, "Nb2": {"Vzz_1e21_V_per_m2": 2.33, "asymmetry": 0.34, "Vzz_axis": "at 62° to its shortest bond (to Mn)", "isotope": "93Nb", "quadrupole_coupling_size_MHz": 18.1, "highest_NQR_line_MHz": 2.98}, "Mn": {"Vzz_1e21_V_per_m2": -0.67, "asymmetry": 0.62, "isotope": "55Mn", "quadrupole_coupling_size_MHz": 5.35, "highest_NQR_line_MHz": 1.51}}}, "ground_state": {"method": "r²SCAN", "program": "dft", "energy_above_hull_meV_per_atom": 75, "magnetic_order": "antiferromagnetic"}, "notes_on_the_results": {"notes": ["By Löwdin's projections, Nb1's d orbitals hold 4.51 electrons, and dxy + dx²−y² − (dxz + dyz)/2 − dz² is 0.00, with z along the axis of Vzz; Nb2's d orbitals hold 4.39 electrons, and dxy + dx²−y² − (dxz + dyz)/2 − dz² is −0.03, with z along the axis of Vzz. These counts move charge from anions to cations, so they compare only between sites with like neighbours, and to about 0.03 electron. A positive imbalance makes Vzz more positive, but uneven p orbitals, which aren't counted, often outweigh it.", "At Mn, a coarser mesh of k-points may change the gradient by up to a quarter, or by 0.04 × 10²¹ V/m² where it is small."]}, "run_times": {"this_property": ["r²SCAN single point with electric field gradients, 2 runs (16 atoms, spin-polarised): 32 s (700 k-points) and 45 s (320 k-points) on 16 vCPUs.", "r²SCAN single point (16 atoms, 336 k-points, spin-polarised): 26 s on 16 vCPUs (AMD EPYC).", "Together these used 27 vCPU-minutes."]}}